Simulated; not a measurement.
{"material": "amorphous SiO₂/largely crystalline HfO₂ with an oxide layer of 50% Li and 50% Ta", "family": "dipole layers between amorphous silica and largely crystalline hafnia", "design": {"dopant": "Li", "codopant": "Ta", "share": 50}, "added_cations_1e14_per_cm2": {"Li": 3.63, "Ta": 3.63}, "method": "Learned potentials made this structure. NEP89 quenched the two films, and PET-MAD relaxed them, and then, with every mass set to 25 u, melted the middle of the stack at 5000 K, held it at 3200 K for 4.5 ps, cooled it to 1400 K in 9 ps and then to 100 K, and relaxed it. r²SCAN at 500 eV (PAW, Γ point, dipole correction) then relaxed it for up to 12 steps, towards 0.12 eV/Å. Atoms tagged 0 stayed where the potentials put them, and those tagged 2 moved as one body. The undoped stacks' and crystalline oxides' values were calculated beforehand in the DFT code, with the same PAW files. A threshold shift is the vacuum step of a blank, which is the same stack with a layer of HfO₂, less this stack's.", "check_against_measurements": "This method missed its check: for six elements, differences between mean shifts were 0.32 V off, where 0.25 was allowed and predicting no change gives 0.44. That supports a large change's direction, and not its size. The other quantities are unchecked. No measured shift was compared for Li.", "limits": "There is no silicon channel, gate metal or fixed charge, and the layer was put at the interface by hand. The potentials have no explicit long-range electrostatics. PET-MAD's energies favour large dipoles more than r²SCAN's do, so it probably exaggerates differences between layers. The slab's free faces can set its gap. The melt's height is fixed by an assumed volume for each oxide, which the added thickness mostly repeats.", "note": "This is one small glass. Its step scatters from glass to glass by 0.6 to 1.2 V, depending on the layer, so only the mean of many is a prediction. A state's shares are as the DFT code divides it among the atoms, and another division would give other shares.", "zero_of_the_shifts": "The blank only adds HfO₂ to HfO₂, which should shift nothing, yet its vacuum step lies 0.26 ± 0.05 V from that of the stack with no layer, for an unknown cause. So the zero of these shifts is unsure by about that much, and those from the blank were mostly more negative than the measured ones.", "threshold_shift_of_all_cells_V": {"mean": -0.584, "standard_error": 0.069, "cells": 128, "mean_from_the_stack_with_no_layer": -0.319}, "r2SCAN": {"vacuum_step_hafnia_less_silica_eV": 0.6, "slab_gap_eV": 3.575, "highest_filled_state_shares": {"O": 0.95, "Si": 0.0, "Hf": 0.05, "Ta": 0.0, "Li": 0.0}, "lowest_empty_state_shares": {"O": 0.64, "Si": 0.3, "Hf": 0.0, "Ta": 0.01, "Li": 0.05}, "threshold_shift_V": -2.119, "largest_force_left_eV_per_angstrom": 0.096, "dopants": {"Li": {"effective_coordination_number": 2.61, "oxygen_bond_angstrom": 1.95, "share_of_its_oxygens_on_Si": 0.56, "share_of_its_oxygens_on_Hf": 0.56}, "Ta": {"effective_coordination_number": 4.93, "oxygen_bond_angstrom": 1.922, "share_of_its_oxygens_on_Si": 0.33, "share_of_its_oxygens_on_Hf": 0.5}}, "Si_O_Si_bridges": 43, "oxygens_on_one_Si": 10, "O_O_bonds": 0}, "structure_from_the_learned_potentials": {"cell_angstrom": [10.5, 10.5, 29.0], "elements": "O Si O Si O O O Si O O Si Si O O Si Si O Si O Si O O O O O O Si O O Si Si O Si O O O O O O O O O Si O Si Si Si Si O O O O O O O O Si Si O O O O Si Si O O Si O O O O Si O O Hf O Hf O O O O O O O Hf Hf O Hf O O O O O O O O O O O Hf O Hf O O O Hf Hf O Hf O Hf O O O O Hf O O O O O Hf Hf Hf O Hf O Hf O O O O O Hf Hf O Hf Hf Hf O Hf O Hf O O O Ta Ta Li O O Ta Li O O O Li O O O O Li O Ta", "tags": "10011010111001110001011000111001110010000001100101111000100010110011111012112111111111122212211122222221211122212221212122211111222121122221112211111111111111111111", "positions_angstrom": [[6.872, 0.476, 14.427], [8.084, 5.656, 6.798], [2.458, 1.23, 7.994], [3.169, 2.276, 14.226], [4.057, 6.13, 10.118], [4.621, 7.228, 5.703], [2.582, 3.028, 10.044], [8.967, 0.831, 7.382], [2.001, 9.779, 16.724], [5.684, 8.134, 10.822], [3.088, 3.468, 11.523], [7.81, 8.662, 7.0], [7.625, 8.585, 8.633], [7.817, 5.271, 12.978], [3.059, 6.368, 11.387], [6.524, 9.098, 9.772], [8.011, 5.58, 8.426], [2.859, 3.557, 5.965], [8.404, 7.239, 6.471], [9.869, 4.104, 14.592], [5.014, 1.647, 7.441], [9.654, 3.454, 13.076], [3.744, 3.542, 15.018], [6.356, 9.006, 6.368], [0.539, 3.223, 8.163], [4.599, 8.04, 8.166], [5.969, 2.548, 11.323], [9.132, 4.769, 10.712], [3.864, 7.2, 12.488], [5.016, 5.669, 6.117], [3.93, 6.607, 8.593], [7.519, 9.784, 10.843], [1.22, 7.394, 9.398], [2.548, 4.936, 11.896], [9.648, 1.973, 6.434], [4.716, 5.544, 7.695], [1.273, 0.748, 10.553], [10.43, 6.488, 9.15], [6.643, 5.344, 6.033], [5.637, 10.237, 8.956], [2.336, 6.854, 8.35], [2.965, 3.714, 7.576], [6.07, 1.26, 8.588], [8.509, 7.28, 10.711], [5.289, 7.97, 12.45], [10.417, 3.417, 6.644], [4.815, 8.59, 6.637], [8.636, 8.748, 11.424], [9.85, 0.458, 8.677], [9.981, 9.557, 11.133], [5.08, 9.435, 13.057], [2.543, 2.478, 12.706], [1.775, 7.217, 10.911], [3.967, 4.629, 5.37], [7.546, 1.38, 7.941], [0.984, 8.976, 9.242], [5.598, 0.402, 13.449], [3.644, 0.997, 6.852], [3.87, 9.921, 6.422], [9.304, 4.615, 6.413], [4.708, 3.505, 11.665], [1.226, 3.705, 5.661], [8.968, 6.044, 9.719], [8.548, 4.152, 12.094], [8.76, 9.914, 6.595], [3.258, 1.998, 5.605], [0.218, 10.284, 9.882], [5.764, 1.126, 12.02], [5.908, 2.329, 9.74], [6.197, 7.173, 13.528], [4.382, 1.152, 14.196], [2.073, 2.758, 8.529], [8.504, 7.596, 19.998], [3.236, 9.132, 21.808], [8.607, 3.802, 17.582], [1.39, 7.761, 19.935], [1.484, 8.018, 22.094], [10.055, 0.483, 14.077], [1.573, 0.178, 19.785], [3.484, 4.851, 17.629], [2.173, 1.356, 15.066], [6.552, 3.67, 18.068], [4.927, 2.377, 19.935], [10.027, 5.28, 17.225], [3.097, 1.516, 19.529], [3.256, 6.255, 19.444], [6.568, 10.459, 18.421], [10.234, 0.105, 23.196], [8.483, 4.203, 23.622], [4.982, 4.202, 23.63], [3.429, 7.641, 17.99], [8.486, 1.397, 23.571], [1.486, 9.457, 23.62], [5.072, 7.956, 20.049], [10.375, 2.871, 18.009], [1.411, 5.284, 19.074], [10.233, 9.132, 21.807], [8.483, 9.454, 23.622], [4.983, 6.645, 23.573], [3.235, 5.352, 23.198], [10.231, 1.355, 21.612], [3.236, 0.102, 23.199], [1.481, 6.646, 23.565], [8.484, 2.373, 19.881], [1.48, 1.398, 23.569], [10.382, 1.453, 19.49], [10.117, 6.485, 19.39], [10.278, 5.65, 14.362], [6.734, 0.103, 23.199], [3.236, 3.883, 21.808], [8.482, 2.767, 22.096], [10.056, 10.402, 18.355], [6.73, 3.884, 21.809], [3.236, 1.356, 21.616], [4.984, 9.453, 23.626], [1.478, 4.14, 17.347], [6.728, 6.606, 21.617], [3.865, 10.491, 18.481], [6.731, 9.134, 21.806], [1.502, 2.683, 20.017], [10.234, 6.605, 21.612], [8.482, 8.018, 22.096], [6.732, 5.352, 23.2], [3.473, 0.535, 16.485], [5.002, 5.393, 19.719], [1.167, 9.243, 18.415], [10.443, 7.686, 17.728], [5.124, 8.772, 18.245], [1.487, 4.204, 23.622], [3.235, 6.606, 21.615], [4.987, 1.396, 23.575], [2.788, 2.305, 17.58], [8.485, 6.644, 23.566], [4.901, 3.794, 16.743], [6.754, 6.332, 19.519], [10.235, 3.881, 21.807], [4.984, 8.015, 22.097], [1.486, 2.767, 22.095], [10.235, 5.352, 23.195], [5.873, 5.239, 15.706], [6.69, 1.847, 19.195], [7.917, 1.794, 17.195], [4.983, 2.765, 22.099], [6.732, 1.358, 21.615], [0.458, 3.363, 15.498], [8.318, 9.736, 16.143], [7.223, 5.978, 14.637], [0.056, 6.737, 15.956], [2.72, 0.05, 9.659], [8.458, 5.155, 19.164], [1.722, 5.958, 16.148], [6.825, 0.412, 16.469], [0.43, 1.448, 15.568], [7.415, 3.08, 11.713], [0.249, 8.399, 14.987], [8.485, 8.633, 13.017], [0.756, 1.154, 12.472], [8.392, 4.203, 15.419], [8.412, 7.055, 15.515], [5.169, 9.738, 16.299], [5.329, 1.785, 16.654], [3.445, 6.509, 16.499], [6.418, 7.328, 17.858], [9.267, 9.449, 14.56]]}, "structure_after_r2SCAN": {"cell_angstrom": [10.5, 10.5, 29.0], "elements": "O Si O Si O O O Si O O Si Si O O Si Si O Si O Si O O O O O O Si O O Si Si O Si O O O O O O O O O Si O Si Si Si Si O O O O O O O O Si Si O O O O Si Si O O Si O O O O Si O O Hf O Hf O O O O O O O Hf Hf O Hf O O O O O O O O O O O Hf O Hf O O O Hf Hf O Hf O Hf O O O O Hf O O O O O Hf Hf Hf O Hf O Hf O O O O O Hf Hf O Hf Hf Hf O Hf O Hf O O O Ta Ta Li O O Ta Li O O O Li O O O O Li O Ta", "tags": "10011010111001110001011000111001110010000001100101111000100010110011111012112111111111122212211122222221211122212221212122211111222121122221112211111111111111111111", "positions_angstrom": [[6.889, 0.502, 14.318], [8.084, 5.656, 6.798], [2.458, 1.23, 7.994], [3.156, 2.314, 14.132], [4.058, 6.131, 10.114], [4.621, 7.228, 5.703], [2.647, 3.028, 10.013], [8.967, 0.831, 7.382], [1.97, 9.841, 16.523], [5.701, 8.133, 10.801], [3.153, 3.506, 11.484], [7.81, 8.662, 7.0], [7.625, 8.585, 8.633], [7.675, 5.159, 12.864], [3.057, 6.382, 11.384], [6.526, 9.105, 9.768], [8.011, 5.58, 8.426], [2.859, 3.557, 5.965], [8.404, 7.239, 6.471], [9.866, 4.176, 14.48], [5.014, 1.647, 7.441], [9.682, 3.47, 12.984], [3.758, 3.582, 14.878], [6.356, 9.006, 6.368], [0.539, 3.223, 8.163], [4.599, 8.04, 8.166], [5.98, 2.548, 11.289], [9.113, 4.75, 10.662], [3.855, 7.232, 12.465], [5.016, 5.669, 6.117], [3.93, 6.607, 8.593], [7.534, 9.82, 10.799], [1.218, 7.4, 9.396], [2.56, 4.942, 11.882], [9.648, 1.973, 6.434], [4.716, 5.544, 7.695], [1.231, 0.814, 10.539], [10.43, 6.488, 9.15], [6.643, 5.344, 6.033], [5.637, 10.237, 8.956], [2.336, 6.854, 8.35], [2.965, 3.714, 7.576], [6.07, 1.26, 8.588], [8.504, 7.29, 10.693], [5.303, 7.963, 12.432], [10.417, 3.417, 6.644], [4.815, 8.59, 6.637], [8.632, 8.764, 11.399], [9.85, 0.458, 8.677], [9.988, 9.553, 11.119], [5.086, 9.43, 13.022], [2.595, 2.464, 12.591], [1.767, 7.211, 10.903], [3.967, 4.629, 5.37], [7.546, 1.38, 7.941], [0.984, 8.976, 9.242], [5.572, 0.405, 13.401], [3.644, 0.997, 6.852], [3.87, 9.921, 6.422], [9.304, 4.615, 6.413], [4.774, 3.58, 11.627], [1.226, 3.705, 5.661], [8.967, 6.051, 9.718], [8.524, 4.101, 12.028], [8.76, 9.914, 6.595], [3.258, 1.998, 5.605], [0.23, 10.288, 9.878], [5.665, 1.133, 11.959], [5.862, 2.348, 9.705], [6.207, 7.143, 13.464], [4.346, 1.144, 14.154], [2.073, 2.758, 8.529], [8.413, 7.729, 19.798], [3.156, 9.268, 21.614], [8.547, 3.869, 17.518], [1.326, 7.88, 19.761], [1.404, 8.154, 21.9], [9.963, 0.649, 14.038], [1.508, 0.281, 19.602], [3.39, 4.999, 17.463], [2.104, 1.431, 14.928], [6.484, 3.766, 17.954], [4.846, 2.492, 19.747], [9.94, 5.358, 17.094], [3.027, 1.624, 19.348], [3.157, 6.364, 19.278], [6.495, 10.51, 18.313], [10.155, 0.241, 23.002], [8.403, 4.339, 23.428], [4.902, 4.338, 23.436], [3.313, 7.752, 17.816], [8.406, 1.533, 23.377], [1.406, 9.593, 23.426], [5.0, 8.063, 19.864], [10.327, 2.922, 17.793], [1.312, 5.403, 18.934], [10.154, 9.268, 21.613], [8.403, 9.59, 23.428], [4.904, 6.781, 23.379], [3.156, 5.488, 23.004], [10.151, 1.491, 21.418], [3.156, 0.238, 23.005], [1.401, 6.782, 23.371], [8.426, 2.512, 19.66], [1.4, 1.534, 23.375], [10.32, 1.531, 19.299], [10.016, 6.619, 19.241], [10.156, 5.738, 14.204], [6.654, 0.239, 23.005], [3.157, 4.019, 21.614], [8.402, 2.903, 21.902], [10.048, 10.508, 18.119], [6.65, 4.02, 21.615], [3.156, 1.492, 21.422], [4.905, 9.589, 23.432], [1.406, 4.277, 17.204], [6.649, 6.742, 21.423], [3.791, 10.573, 18.319], [6.652, 9.27, 21.612], [1.429, 2.788, 19.804], [10.154, 6.741, 21.418], [8.403, 8.154, 21.902], [6.653, 5.488, 23.006], [3.436, 0.594, 16.331], [4.902, 5.488, 19.554], [1.151, 9.331, 18.231], [10.386, 7.797, 17.572], [5.032, 8.828, 18.062], [1.407, 4.34, 23.428], [3.155, 6.742, 21.421], [4.908, 1.532, 23.381], [2.813, 2.449, 17.399], [8.405, 6.78, 23.372], [4.798, 3.825, 16.695], [6.651, 6.416, 19.35], [10.155, 4.017, 21.613], [4.904, 8.152, 21.904], [1.406, 2.903, 21.901], [10.155, 5.488, 23.002], [5.839, 5.201, 15.602], [6.608, 1.919, 19.069], [7.852, 1.861, 17.087], [4.903, 2.901, 21.905], [6.653, 1.494, 21.421], [0.511, 3.493, 15.349], [8.247, 9.756, 16.106], [7.204, 5.905, 14.576], [-0.078, 6.843, 15.826], [2.818, 0.305, 9.856], [8.386, 5.264, 19.046], [1.598, 6.062, 15.978], [6.782, 0.462, 16.4], [0.385, 1.573, 15.548], [7.484, 2.939, 11.618], [0.082, 8.511, 14.849], [8.399, 8.676, 12.973], [0.682, 1.321, 12.548], [8.384, 4.196, 15.3], [8.322, 7.02, 15.504], [5.123, 9.804, 16.142], [5.296, 1.835, 16.581], [3.313, 6.618, 16.316], [6.3, 7.371, 17.665], [9.137, 9.62, 14.474]]}, "run_times": ["melt and quench of 2 cells with the learned potential PET-MAD, 64 runs (164 atoms): 1,994 to 6,087 s each on 4 vCPUs (AMD EPYC, Intel Xeon).", "r²SCAN relaxation, 128 runs (164 atoms): 133 to 857 s each on 16 vCPUs (AMD EPYC, Intel Xeon).", "HSE06 single point, 4 runs (164 atoms): 592 to 781 s each on 16 vCPUs (AMD EPYC, Intel Xeon)."]}